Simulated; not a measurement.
{"formula": "ZnTiSb2O6", "space_group": "P1", "property": "Bader charges", "method": {"name": "r²SCAN, with Bader's analysis of the density", "program": "our DFT code", "known_error": "In our tests on over 100 crystals, our DFT code's and VASP's mean charges of an element differed by 0.01 e in the median, and by about 0.3 e at most, in perchlorates, where our DFT code's match a calculation with all the electrons."}, "notes": ["Sites are numbered by element in the order of the structure's list, and are given only where an element's atoms differ by 0.05 e or more.", "A Bader charge is not an oxidation state: in a salt it's usually smaller, and in an alloy it also counts how the atoms share the space.", "Our own script averages the atoms' charges, and gives any maximum of the density on a bond between two like atoms of a non-metal or metalloid to those atoms.", "The values leave out spin–orbit coupling.", "The remaining notes are on the crystal's structure and ground state.", "The gap in r²SCAN is typically 20 to 30% too narrow, by our tests."], "structure": {"cell": {"a": 5.383, "b": 5.403, "c": 5.868, "alpha": 116.13, "beta": 113.65, "gamma": 91.84}, "sites": [["Zn", "1a", 0, 0, 0], ["Ti", "1a", 0.4858, 0.4484, 0.9703], ["Sb", "1a", 0.3461, 0.7213, 0.5621], ["Sb", "1a", 0.8652, 0.3061, 0.5548], ["O", "1a", 0.1335, 0.2289, 0.8601], ["O", "1a", 0.1585, 0.258, 0.4075], ["O", "1a", 0.178, 0.6877, 0.8367], ["O", "1a", 0.6268, 0.1341, 0.8705], ["O", "1a", 0.6402, 0.6235, 0.3508], ["O", "1a", 0.6665, 0.6425, 0.8399]], "relaxed_in": "r²SCAN", "starting_structure": "a calculated one from the Alexandria database"}, "values": {"mean_charges_e": {"Zn": 1.38, "Ti": 2.26, "Sb": 1.97, "O": -1.26}, "charges_of_unlike_sites_e": {"O1": -1.26, "O2": -1.31, "O3": -1.3, "O4": -1.23, "O5": -1.2, "O6": -1.28}, "mean_basin_volumes_Å3": {"Zn": 10.0, "Ti": 7.6, "Sb": 18.7, "O": 13.5}}, "ground_state": {"method": "r²SCAN", "program": "our DFT code", "energy_above_hull_meV_per_atom": 77, "magnetic_order": "none"}, "run_times": {"this_property": ["Our DFT code, r²SCAN single point with Bader charges (10 atoms, 294 k-points): 13 s on 16 vCPUs (AMD EPYC)."]}}